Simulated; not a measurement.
{"formula": "Ba9In3N2", "space_group": "P-3m1", "property": "relaxed structure and formation energy", "method": {"name": "r²SCAN", "program": "dft", "known_error": "On alloys and other crystals with few anions or none in our tests, it missed measured formation enthalpies by 0.05 eV per atom and volumes by 1.5% on average. Its competing phases and elements may have used one too. Put on one zero, their energies agreed within 0.13 meV per atom in nine of ten, but about one magnetic run in fifty ended in another state."}, "notes": ["A learned potential took the relaxation's first steps, and DFT finished it. No distortion of lower symmetry was looked for, except any that an order of spins or orbitals brings, so the crystal may be unstable against one.", "The hull is built from a list of measured and predicted phases of these elements, in the same method. Most of those were relaxed by a learned potential and then loosely by DFT, which in a few left the potential's cell as it was.", "The states at the Fermi level are averaged over about 0.1 eV.", "A label such as Ba1 counts that element's sites, in the structure's order.", "The formation energy is relative to bcc Ba, tetragonal In and N₂ molecules.", "Our list of phases has no other structure of this formula, so none was compared.", "r²SCAN can give a metal moments that are too large, or that the real one lacks, and can choose the wrong order."], "caution": "Some of these results are doubtful; see the notes after them.", "values": {"formation_energy_eV_per_atom": -0.536, "energy_above_hull_meV_per_atom": 0, "cohesive_energy_eV_per_atom": 3.04, "band_gap_eV": 0.0, "states_at_fermi_level_per_eV_per_atom": 0.75, "unenhanced_sommerfeld_coefficient_mJ_per_K2_per_mol_of_atoms": 1.77, "density_g_per_cm3": 4.95, "volume_Å3_per_atom": 38.51, "magnetic_order": "ferromagnetic", "kind_of_order_is_decided_in_this_method": false, "net_moment_μB_per_formula_unit": 2.58, "dimensions_of_bonding": 3, "is_polar": false, "nearest_neighbours_Å": {"Ba–N": 2.58, "Ba–In": 3.96}, "neighbours": {"Ba1": "2 N at 2.90 Å (180° apart), 8 Ba (4 at 3.86 and 4 at 3.98 Å) and 4 In (2 at 3.98 and 2 at 4.01 Å)", "Ba2": "1 N at 2.58 Å, 4 Ba (2 at 3.78 and 2 at 3.86 Å) and 4 In (1 at 3.96, 2 at 3.98 and 1 at 4.05 Å)", "In1": "12 Ba (6 at 3.96 and 6 at 3.98 Å) [cuboctahedron]", "In2": "12 Ba (6 at 3.98, 3 at 4.01 and 3 at 4.05 Å) [cuboctahedron]", "N": "6 Ba (3 at 2.58 and 3 at 2.90 Å) [NBa₆ octahedron, uneven bonds, angles 87 to 94°]"}, "lowest_mixture_of_other_formulas": [{"formula": "Ba3InN", "space_group": "C2/m", "share_of_atoms": 0.609, "formation_energy_eV_per_atom": -0.602, "structure_is_from": "our own calculations"}, {"formula": "Ba28In11", "space_group": "Imm2", "share_of_atoms": 0.328, "formation_energy_eV_per_atom": -0.395, "structure_is_by_analogy": true}, {"formula": "Ba2N", "space_group": "R-3m", "share_of_atoms": 0.063, "formation_energy_eV_per_atom": -0.59, "structure_is_from": "the Materials Project"}], "energy_above_that_mixture_meV_per_atom": -3}, "structure": {"cell": {"a": 7.958, "c": 9.832}, "sites": [["Ba", "3e", 0.5, 0, 0], ["Ba", "6i", 0.1751, 0.8249, 0.3193], ["In", "1a", 0, 0, 0], ["In", "2d", "1/3", "2/3", 0.6659], ["N", "2d", "1/3", "2/3", 0.1798]], "relaxed_in": "r²SCAN", "before_relaxation": {"source": "a guess, made by putting other elements into another crystal's structure, and relaxing or resizing it with learned potentials", "space_group": "P-3m1", "cell": {"a": 7.881, "c": 9.696}, "sites": [["Ba", "3e", 0.5, 0, 0], ["Ba", "6i", 0.1755, 0.8245, 0.3216], ["In", "1a", 0, 0, 0], ["In", "2d", "1/3", "2/3", 0.6634], ["N", "2d", "1/3", "2/3", 0.181]]}}, "notes_on_the_results": {"notes": ["The relaxed crystal is itself among the listed phases, one built by analogy with a form of Ca₉In₃N₂.", "The magnetic order is undecided, since the lowest states are too close to rank with confidence."]}, "run_times": {"relaxation_and_ground_state": ["The learned potential PET-MAD, first guess at the structure, which DFT may not use (14 atoms): 11 s on 4 vCPUs (Intel Xeon).", "r²SCAN single point, 2 runs (14 atoms): 13 s (100 k-points, light settings) and 26 s (18 k-points, spin-polarised) on 4 vCPUs (AMD EPYC).", "r²SCAN single point, 10 runs (spin-polarised): from 13 s (14 atoms, 144 k-points, light settings) to 1.7 min (56 atoms, 5 k-points) on 16 vCPUs (AMD EPYC), summing to 7.9 min.", "r²SCAN relaxation, 10 runs (spin-polarised): from 35 s (14 atoms, 240 k-points, 3 steps) to 14 min (56 atoms, 25 k-points, 14 steps) on 16 vCPUs (AMD EPYC), summing to 41 min.", "r²SCAN relaxation (56 atoms, 96 k-points, spin-polarised, 2 steps): 3.7 min on 32 vCPUs (AMD EPYC).", "r²SCAN single point, 2 runs (14 atoms, 100 k-points, spin-polarised, light settings): 81 s to 4.2 min each on 16 vCPUs (AMD EPYC).", "r²SCAN single point with band energies (14 atoms, 384 k-points, bands at 84 k-points, spin-polarised): 45 s on 16 vCPUs (AMD EPYC).", "Together these used 17 vCPU-hours."]}}